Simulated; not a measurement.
{"formula": "KCoTiSe3", "space_group": "P2_1/m", "property": "magnetic ground state among collinear orders", "method": {"name": "r²SCAN", "program": "dft", "known_error": "On insulators without a U in our tests, it told rightly whether a magnet has a net moment or is an antiferromagnet in 124 of 135, missed measured ordered moments by 0.4 μB on average, and gave an order to 9 of 22 that really have none. Its competing phases and elements may have used any of our builds. Put on one zero, their energies agreed within 0.13 meV per atom in nine of ten, but about one magnetic run in fifty ended in another state."}, "notes": ["The moments are spins alone, and a site's is that within a sphere whose radius is about 0.4 of its atom's shortest bond.", "r²SCAN's large moments can open a gap in a chalcogenide or pnictide of Fe, Co or Ni that is really a metal, as FeSe is, though a real gap may also be over twice as wide."], "caution": "Some of these results are doubtful; see the notes after them.", "values": {"magnetic_order": "antiferromagnetic", "kind_of_order_is_decided_in_this_method": true, "net_moment_μB_per_formula_unit": 0.0, "site_moments_μB": {"Co": [1.84, -1.84], "Ti": [0.19, -0.19]}, "list_of_orders": [{"order": "spins opposed in half of the Co–Co pairs at 2.55 Å, half at 8.39 Å and half at 8.42 Å", "energy_meV_per_magnetic_atom": -12.9}, {"order": "spins opposed in all of the Co–Co pairs at 2.55 Å, none at 8.39 Å and all at 8.42 Å", "energy_meV_per_magnetic_atom": -8.4}, {"order": "spins opposed in all of the Co–Co pairs at 2.55 Å, none at 8.39 Å and none at 8.42 Å", "energy_meV_per_magnetic_atom": -8.2}, {"order": "the ground state's order (spins opposed in all of the Co–Co pairs at 2.55 Å, all at 8.39 Å and all at 8.42 Å)", "energy_meV_per_magnetic_atom": -8.0}, {"order": "parallel spins", "energy_meV_per_magnetic_atom": 0}]}, "structure": {"cell": {"a": 8.589, "b": 3.728, "c": 9.549, "beta": 113.27}, "sites": [["K", "2e", 0.2358, 0.25, 0.254], ["Co", "2e", 0.0789, 0.25, 0.607], ["Ti", "2e", 0.6923, 0.25, 0.1648], ["Se", "2e", 0.1144, 0.25, 0.8654], ["Se", "2e", 0.5313, 0.25, 0.8628], ["Se", "2e", 0.7717, 0.25, 0.4497]], "relaxed_in": "r²SCAN", "starting_structure": "a calculated one from the Alexandria database"}, "ground_state": {"method": "r²SCAN", "program": "dft", "energy_above_hull_meV_per_atom": 0}, "notes_on_the_results": {"notes": ["By their coarse meshes of k-points, the list's energies can be several meV off.", "Spins are opposed in all of the Co–Co pairs at 2.70 Å and in none at 3.73 Å. The spins form alternating (001) layers, 1.9 to 6.9 Å apart.", "This is the lowest state found from ten collinear starts. The list's distances and energies, per Co, are from rougher runs with fewer k-points, on the structure relaxed from parallel spins. With the two compared states relaxed and with the full k-points, this state lies 49 meV per Co below parallel spins. The order that is lowest in the list ends 0.8 meV per Co above this one. The list leaves out further states, from −7.8 up. In the list, the state at 0 is a metal.", "This order ends lower than in the list, after a relaxation that strains the crystal by up to 1.1% and shifts atoms by up to 0.12 Å."]}}